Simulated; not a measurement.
{"formula": "BaBiF6", "space_group": "R-3m", "property": "effective masses", "method": {"name": "r²SCAN without spin–orbit coupling or phonons, as the bare bands' conductivity masses, averaged over each edge's carriers at 300 K", "program": "The DFT code and BoltzTraP2 26.3.1", "known_error": "We have no test on magnets or on bands as narrow as its holes', whose masses depend strongly on the functional, and whose real carriers often hop as small polarons."}, "notes": ["A carrier's mass is the harmonic mean over directions.", "The distance to the next band is the least at one k-point, among the states within 0.1 eV of the edge.", "The masses are averaged over magnetic domains.", "The moments are held in their order, which a real crystal may have lost at 300 K. Another order, even of nearly the same energy, can halve or double a heavy mass.", "The remaining notes are on the crystal's structure and ground state.", "r²SCAN can choose the wrong magnetic order, or give one to a crystal that really has none."], "caution": "Some of these results are doubtful; see the notes after them.", "structure": {"cell": {"a": 7.662, "c": 7.733}, "sites": [["Ba", "3a", 0, 0, 0], ["Bi", "3b", 0, 0, 0.5], ["F", "18h", 0.1227, 0.8773, 0.6783]], "relaxed_in": "r²SCAN", "starting_structure": "a calculated one from the Alexandria database"}, "values": {"electron_mass_mₑ": 2.0, "electron_masses_by_direction_mₑ": {"in the ab plane": 2.9, "along c": 1.2}, "electron_density_of_states_mass_mₑ": 1.9, "effective_density_of_conduction_states_at_300_K_per_cm3": 6.7e+19, "distance_to_the_next_conduction_band_of_its_spin_eV": "over 5", "hole_mass_mₑ": 3.8, "hole_masses_by_direction_mₑ": {"in the ab plane": 5.6, "along c": 2.2}, "hole_density_of_states_mass_mₑ": 8.3, "effective_density_of_valence_states_at_300_K_per_cm3": 6e+20, "distance_to_the_next_valence_band_of_its_spin_eV": 2.11}, "ground_state": {"method": "r²SCAN", "program": "dft", "energy_above_hull_meV_per_atom": 97, "magnetic_order": "antiferromagnetic"}, "notes_on_the_results": {"notes": ["Electrons: 2.92 mₑ in the ab plane and 1.20 along c, with a harmonic mean of 1.98. Their density-of-states mass, with all bands and valleys, is 1.92 mₑ. At the edge's own wavevector, the next band of its spin lies 5.72 eV higher. Among the states within 0.1 eV of the edge, that vertical distance falls to about 5.43 eV.", "The gap of these bands, 0.35 eV, is well under HSE06's, 1.25, so their edges may be other states than the real ones, or have other shapes.", "The magnetic cell is twice as large as the crystal's primitive cell. That folds the bands, so the next band can be the same one, brought from another wavevector.", "The remaining notes are on the crystal's structure and ground state.", "In r²SCAN, a gap as narrow as this crystal's is often half the real one, or less.", "By the formula's charges, its Bi has a partly filled s shell, so in the real crystal those ions may split into two valences, and have no moments. In our tests the lowest forms of BaBiO₃, SrBiO₃ and BiO₂ had two Bi sites and no moments."]}, "run_times": {"this_property": ["r²SCAN single point with band energies, 5 runs (16 atoms, 400 k-points, spin-polarised): from 30 s (bands at 59 k-points) to 73 s (bands at 299 k-points) on 16 vCPUs (AMD EPYC), summing to 4.6 min.", "BoltzTraP2, band interpolation and Boltzmann transport (16 atoms, 4 bands, 579 irreducible k-points): 5 s on 4 vCPUs (AMD EPYC).", "Together these used 73 vCPU-minutes."]}}